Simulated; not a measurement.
{"formula": "LiGaO2", "space_group": "Pna2_1", "property": "surface energy and band edges", "of": {"face": "(0 1 1)", "terminations": ["O, with Ga at 0.43 Å beneath it as cut", "Li, with O at 0.54 Å and Li at 0.99 Å beneath it as cut"]}, "method": {"name": "r²SCAN on a slab", "program": "our DFT code"}, "notes": ["The cut breaks 13.8 Li–O (1.96 to 1.98 Å) and 4.6 Ga–O (1.85 Å) bonds per nm², for the two new faces together.", "The slab's two sides differ, so its energy and stress are their means, and any pair of numbers is in the order of the terminations.", "The slab is bare and stoichiometric. A learned potential (PET-OMat) chose its cut.", "The remaining notes are on the crystal's structure and ground state.", "The gap in r²SCAN is typically 20 to 30% too narrow, by our tests."], "caution": "Some of these results are doubtful; see the notes after them.", "values": {"mean_surface_energy_J_per_m2": null, "ionisation_energy_eV": null, "electron_affinity_eV": null}, "structure": {"cell": {"a": 5.395, "b": 6.351, "c": 5.008}, "sites": [["Li", "4a", 0.0821, 0.1244, 0], ["Ga", "4a", 0.0827, 0.6261, -0.0043], ["O", "4a", 0.0699, 0.6133, 0.6259], ["O", "4a", 0.0912, 0.1375, 0.6052]], "relaxed_in": "r²SCAN", "starting_structure": "a measured one from the Crystallography Open Database", "slab": {"atoms": 80, "thickness_A": 19.7, "surface_cell": {"a": 5.39, "b": 8.09, "gamma": 90.0}}}, "ground_state": {"method": "r²SCAN", "program": "our DFT code", "energy_above_hull_meV_per_atom": 0, "magnetic_order": "none"}, "notes_on_the_results": {"notes": ["As cut, the slab has an electric field inside, from a polar cut or from charge that passes between its sides, and it wasn't relaxed. Another termination of this face needn't have one. Such a field tilts a slab's levels, and makes its energy depend on its thickness. So its figures are unreliable, and none is given as a value.", "The remaining notes are on the crystal's structure and ground state.", "Only estimates put some other structures of this formula higher, so one may still be lower. They rest partly on a stored DFT result in ABINIT's r²SCAN, shifted by a fit to the scale of our DFT code's r²SCAN, and partly on a structure that a learned potential relaxed, and DFT didn't."], "on_the_method": {"known_error": "None applies, since it gives no value."}}, "run_times": {"this_property": ["The learned potential PET-OMat, first guess at the structure, which DFT may not use (16 atoms): 9 s on 4 vCPUs (AMD EPYC).", "The learned potential PET-OMat, screening and relaxations of candidate slabs, 4 runs (at most 128 atoms): from 47 s (1 face) to 10 min (13 faces) on 16 vCPUs (AMD EPYC), summing to 16 min.", "Our DFT code, r²SCAN relaxation in a fixed cell, 2 runs (32 atoms, 12 k-points, cell with vacuum): 31 s (4 steps) and 31 s (5 steps) on 4 vCPUs (AMD EPYC).", "Our DFT code, r²SCAN single point, 5 runs: from 7 s (16 atoms, 4×4×4 k-mesh) to 44 s (32 atoms, 16 k-points, cell with vacuum) on 4 vCPUs, summing to 97 s.", "Our DFT code, r²SCAN single point (32 atoms, 672 k-points): 6 s on one H100 GPU.", "Our DFT code, r²SCAN relaxation in a fixed cell, 6 runs (cell with vacuum): from 13 s (32 atoms, 12 k-points, 5 steps) to 34 s (80 atoms, 8 k-points, 5 steps) on 16 vCPUs (AMD EPYC), summing to 2.1 min.", "Our DFT code, r²SCAN single point, 12 runs: from 14 s (48 atoms, 12 k-points, cell with vacuum) to 9.3 min (160 atoms, 42 k-points, cell with vacuum) on 16 vCPUs (AMD EPYC), summing to 18 min.", "Our DFT code, r²SCAN single point, 7 runs: from 10 s (16 atoms, 72 k-points) to 38 s (32 atoms, 16 k-points, cell with vacuum) on 4 vCPUs, summing to 2.7 min.", "Our DFT code, r²SCAN single point with band energies, 4 runs (cell with vacuum): from 31 s (48 atoms, 16 k-points, bands at 28 k-points) to 78 s (80 atoms, 12 k-points, bands at 22 k-points) on 16 vCPUs (AMD EPYC), summing to 3.1 min.", "Our DFT code, r²SCAN single point with band energies, 2 runs (16 atoms, bands at 1 k-point): 7 s (36 k-points) and 8 s (54 k-points) on 4 vCPUs.", "Our DFT code, HSE06 single point with band energies (16 atoms, 36 k-points, bands at 1 k-point): 15 s on 16 vCPUs (AMD EPYC).", "Our DFT code, HSE06 single point, 4 runs (cell with vacuum): from 25 s (32 atoms, 6 k-points) to 56 s (48 atoms, 6 k-points) on 16 vCPUs (AMD EPYC), summing to 2.4 min.", "Together these used 12 vCPU-hours and 6 s of an H100.", "These runs were for 8 cuts of its faces together."]}}